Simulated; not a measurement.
{"formula": "FeBO3", "space_group": "R-3c", "property": "relaxed structure and ground state", "method": {"name": "PBE", "program": "VASP 6.6.1", "in_general": "The crystal is relaxed with density functional theory in VASP, a plane-wave PAW code, using PBE, a GGA functional, with spin. DFT starts from a learned potential's guess (PET-MAD or PET-OMat) where that lies near the starting structure, and from the starting structure too where the guess goes far. A few collinear magnetic orders are tried wherever a moment survives, and the relaxation keeps the starting symmetry unless such an order lowers it. All this is at 0 K, for perfectly ordered crystals, without zero-point energy, spin–orbit coupling, a Hubbard U or long-range dispersion forces. VASP gives the energies, forces and stresses, and our own optimiser moves the atoms and the cell, with the stress corrected for the finite cutoff."}, "values": {"volume_Å3_per_atom": 9.17, "density_g_per_cm3": 4.15, "formation_energy_eV_per_atom": -1.774, "band_gap_eV": 0.81, "least_direct_gap_eV": 0.81, "magnetic_order": "antiferromagnetic", "net_spin_moment_μB_per_formula_unit": 0.0, "largest_atomic_spin_moment_μB": 3.72}, "structure": {"cell": {"a": 4.658, "c": 14.649}, "sites": [["Fe", "6b", 0, 0, 0], ["B", "6a", 0, 0, 0.25], ["O", "18e", 0.2974, 0, 0.25]], "relaxed_in": "PBE", "starting_structure": "a measured one from the Crystallography Open Database", "before_relaxation": {"space_group": "R-3c", "cell": {"a": 4.626, "c": 14.493}, "sites": [["Fe", "6b", 0, 0, 0], ["B", "6a", 0, 0, 0.25], ["O", "18e", 0.2981, 0, 0.25]]}}, "measured": ["Measured at an unlisted temperature: a = 4.626 Å and c = 14.493 Å (Diehl, Solid State Communications, 1975; COD 1511131). The relaxed volume is 2.5% larger. In the measured cell, the relaxed fractional coordinates put every atom within 0.01 Å of its measured place."], "notes_on_the_results": {"notes": ["Relaxed FeBO₃: space group R-3c, 10 atoms in the primitive cell, 9.17 Å³ per atom, 4.15 g/cm³", "Neighbours: Fe has 6 O at 2.05 Å [FeO₆ octahedron]. B has 3 O at 1.39 Å. O has 1 B at 1.39 Å and 2 Fe at 2.05 Å. The shortest Fe–Fe distance is 3.63 Å.", "Formation energy: −1.774 eV per atom, from ferromagnetic bcc Fe (space group Im-3m), α-rhombohedral B (space group R-3m) and O₂ molecules.", "Magnetism: antiferromagnetic, with no net moment. Spins are opposed in all of the Fe–Fe pairs at 3.63 Å and in none at 4.66 Å. The spins form alternating (001) layers, 2.4 Å apart. The moments within atomic spheres, whose radii are about 0.4 of each atom's shortest bond and so grow with it, are Fe ±3.72 μB.", "This is the lowest state found from seven collinear starts. On the structure relaxed from parallel spins, rougher runs with fewer k-points give the states these energies in meV per Fe, by the share of Fe–Fe pairs that are opposed: this order (all at 3.65 Å and none at 4.69 Å), −250; 2/3 at 3.65 Å and 2/3 at 4.69 Å, −178; half at 3.65 Å and 2/3 at 4.69 Å, −159; half at 3.65 Å and none at 4.69 Å, −145; parallel, 0. With each relaxed and with the full k-points, this state lies 259 meV per Fe below parallel spins. The list leaves out further states, from −123 up. In the list, the state at 0 is a metal.", "Band gap (PBE): 0.81 eV, direct, at the zone-boundary point k = (0.5, 0, 0.5). Here k is in the reciprocal axes of the conventional cell."]}, "run_times": {"this_calculation": ["VASP, PBE single point, 7 runs (10 atoms): from 21 s (196 k-points, light settings) to 80 s (675 k-points, spin-polarised) on 16 vCPUs, summing to 4.6 min.", "VASP, PBE single point, 4 runs (20 atoms, spin-polarised, light settings): from 57 s (98 k-points) to 2.2 min (100 k-points) on 32 vCPUs, summing to 7.0 min.", "The learned potential PET-OMat, finite-difference Hessian to precondition DFT's relaxation, 2 runs (10 atoms): 8 to 9 s each on 4 vCPUs (Intel Xeon).", "VASP, PBE relaxation, 2 runs (10 atoms, spin-polarised, 3 steps): 2.0 min (245 k-points) and 2.2 min (100 k-points) on 16 vCPUs.", "VASP, PBE single point with band energies (10 atoms, 245 k-points, bands at 281 k-points, spin-polarised): 2.1 min on 16 vCPUs (AMD EPYC).", "Together these used 6.6 vCPU-hours."]}}